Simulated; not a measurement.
{"material": "Al0.67Sc0.33N with Si on 2.08% of the cation sites and C on 2.08% of the anion sites, stress-free", "series": ["Wurtzites with 1 Si on cation sites and 1 C on anion sites, in a cell of 48 formula units, stress-free: the host changes", "Al0.67Sc0.33N with 1 X on cation sites and 1 C on anion sites, in a cell of 48 formula units, stress-free: the element X changes", "Al0.67Sc0.33N with n Si on cation sites and n C on anion sites, in a cell of 48 formula units, stress-free: the number n changes"], "method": "Plane-wave PAW DFT in our DFT code, with static nuclei, in a neutral periodic cell of 48 formula units, Al31Sc16SiCN47. Structures were searched with the learned potential PET-MAD, which also proposed the steps, and relaxed on r²SCAN+rVV10's forces at the k-point (¼, ¼, ¼). Values in r²SCAN, PBEsol and LDA are each relaxed again in that functional, on its own lattice, and HSE06's are single points on the r²SCAN+rVV10 structures. Energies, gaps and charges are taken on four k-points that include Γ, after a search for lower electronic states, which also tries spin in the main method, and in the others if the gap is narrow. A gap is between the last filled and the first empty level there, a defect's included. The smooth cutoff is centred at 570 eV, or 510 eV in HSE06. The cell's size and c/a are free, and it keeps its hexagonal shape. The cations are in one fixed quasi-random arrangement. Coordinations are Hoppe's effective ones, with their weighted bond lengths. The dopants' and vacancies' sites aren't searched again in the reversed state, so it can differ in energy. Uniform reversal is a climbing elastic band on which the columns of atoms along c are held in step. The atoms are otherwise free. A barrier is its top over the starting state. That top wasn't tested for a second unstable direction, so a lower way may lie beside it. The polarisation is half the charge that a reversal moves along c, by Berry phases. Those phases, and the images' and the reversed state's energies, are at (¼, ¼, ¼). The steepest slope is the field along c at which the band's own path would run downhill throughout. Nothing is relaxed in a field, so it only estimates the intrinsic coercive field. Real films switch by nuclei and moving walls, at lower fields. The free path holds no atoms, and its barrier depends on the cell's size. It was searched with PET-MAD, on which its way between the saddles rests. The other methods have only the saddle that is highest in the main one.", "known_errors": ["The checks against measurements give mean differences, for r²SCAN+rVV10 unless another method is named. Our marks were set beforehand. A value's is in brackets, and changes between compositions or stresses have to be within 50% of their size, with 80% going the right way.", "The polarisation, against the remanent one of AlScN, AlBN, AlYN, AlGdN, GaScN and ZnMgO films: 7% off on 15 values (mark 10%); the changes are 37% off; 6 of 6 go the right way. This met our marks.", "The steepest slope of a uniform reversal's energy against its polarisation, in stress-free cells, against alloy films' coercive fields: 4.0 times as large on 9 values (mark 50%). This missed our marks. In clamped AlScN it's 6 times. Films switch by nuclei and moving walls.", "That slope's relative changes, against those of coercive fields: the changes are 39% off; 12 of 14 go the right way. This met our marks.", "Barriers have no measured values. Other dopants weren't checked, nor the effects of vacancies.", "VASP's r²SCAN+rVV10 differs by 1% on 6 barriers (of 228 meV per formula unit on average).", "In undoped crystals, on 24 barriers (of 409 meV per formula unit on average), the differences from the RPA are 3% for r²SCAN+rVV10, 4% for r²SCAN, 8% for PBEsol, 4% for LDA and 2% for HSE06.", "The free path is searched twice, the second time harder, and the lower sound one is kept. ", "Our DFT code warns that the Berry phases' mesh is coarse, but 2×2×4 k-points changed 7 polarisations by 0.2% at most.", "Another quasi-random arrangement of the dopants changed 12 uniform barriers by 4% on average, and 19 meV per formula unit at most."], "starting_state": {"r²SCAN+rVV10": {"a_A": 3.264, "c_A": 4.984, "c_over_a": 1.527, "mean_u": 0.3961, "least_and_most_buckling_of_a_column_A": [0.3, 0.67], "volume_per_cation_site_A3": 22.99, "by_element": {"Al": {"coordination": 4.0, "bond_A": 1.907, "bader_charge_e": 2.49}, "Sc": {"coordination": 4.0, "bond_A": 2.079, "bader_charge_e": 1.88}, "Si": {"coordination": 4.0, "bond_A": 1.798, "bader_charge_e": 3.07}, "N": {"coordination": 3.8, "bond_A": 1.941, "bader_charge_e": -2.29}, "C": {"coordination": 3.3, "bond_A": 1.966, "bader_charge_e": -2.62}}}, "gap_eV": {"r²SCAN+rVV10": 2.88, "HSE06": 3.68}}, "uniform_reversal": {"by the layered hexagonal structure": {"motion": "Each buckled layer flattens, and buckles the other way.", "barrier_meV_per_formula_unit": {"r²SCAN+rVV10": 93.8, "r²SCAN": 103.5, "PBEsol": 61.8, "LDA": 55.0, "HSE06": 92.3}, "polarisation_uC_per_cm2": {"r²SCAN+rVV10": 109.7, "r²SCAN": 110.5, "PBEsol": 107.7, "LDA": 107.9}, "steepest_slope_as_a_field_there_and_back_MV_per_cm": {"r²SCAN+rVV10": [13.1, 13.6], "r²SCAN": [14.3, 14.7], "PBEsol": [9.5, 9.9], "LDA": [8.9, 9.3]}, "reversed_state's_energy_meV_per_formula_unit": {"r²SCAN+rVV10": 1.3, "r²SCAN": 1.4, "PBEsol": 1.2, "LDA": 1.2}, "r²SCAN+rVV10": {"anions'_mean_travel_against_the_cations_A": 1.038, "effective_charge_of_an_anion_over_that_travel_e": -3.04, "images": {"charge_switched_uC_per_cm2": [0.0, 7.5, 18.3, 34.2, 56.4, 86.5, 114.0, 138.2, 166.6, 187.5, 202.2, 212.3, 219.5], "energy_meV_per_formula_unit": [0.0, 6.0, 24.7, 53.5, 80.6, 90.6, 90.8, 93.3, 81.4, 53.1, 25.2, 7.4, 1.3], "largest_force_left_eV_per_A": 0.03}}, "top": {"r²SCAN+rVV10": {"a_A": 3.406, "c_A": 4.366, "c_over_a": 1.282, "mean_u": 0.5248, "least_and_most_buckling_of_a_column_A": [-0.15, -0.06], "volume_per_cation_site_A3": 21.93, "by_element": {"Al": {"coordination": 4.3, "bond_A": 1.957, "bader_charge_e": 2.51}, "Sc": {"coordination": 4.7, "bond_A": 2.108, "bader_charge_e": 1.88}, "Si": {"coordination": 3.5, "bond_A": 1.815, "bader_charge_e": 3.0}, "N": {"coordination": 4.3, "bond_A": 1.993, "bader_charge_e": -2.3}, "C": {"coordination": 3.9, "bond_A": 1.997, "bader_charge_e": -2.62}}}, "gap_eV": {"r²SCAN+rVV10": 1.85, "HSE06": 2.65}}}}, "lowest_free_path_found": {"search": "PET-MAD relaxed 10 paths, towards 1 reversed state. The one that was kept, by its r²SCAN+rVV10 top, began as the route by the layered hexagonal structure, taken by single columns. It has 20 high summits in PET-MAD, of which r²SCAN+rVV10 refined 1.", "barrier_meV_per_formula_unit": {"r²SCAN+rVV10": 58.7, "r²SCAN": 56.1, "PBEsol": 56.3, "LDA": 57.5, "HSE06": 54.5}, "r²SCAN+rVV10": {"barrier_eV_per_cell": 2.82, "barrier_over_the_lowest_uniform_one": 0.63, "columns_at_the_top": {"under a fifth of the way": 9, "on their way": 1, "over four fifths of the way": 14}}, "top": {"r²SCAN+rVV10": {"a_A": 3.281, "c_A": 4.99, "c_over_a": 1.521, "mean_u": 0.5195, "least_and_most_buckling_of_a_column_A": [-0.68, 0.59], "volume_per_cation_site_A3": 23.26, "by_element": {"Al": {"coordination": 3.9, "bond_A": 1.899, "bader_charge_e": 2.49}, "Sc": {"coordination": 4.1, "bond_A": 2.091, "bader_charge_e": 1.89}, "Si": {"coordination": 4.0, "bond_A": 1.794, "bader_charge_e": 3.08}, "N": {"coordination": 3.7, "bond_A": 1.936, "bader_charge_e": -2.3}, "C": {"coordination": 3.1, "bond_A": 1.975, "bader_charge_e": -2.62}}}, "gap_eV": {"r²SCAN+rVV10": 3.02, "HSE06": 3.82}}}, "changes": {"from": "AlN with Sc on 33.3% of the cation sites, stress-free", "the barrier to uniform reversal by the layered hexagonal structure, in meV per formula unit": {"r²SCAN+rVV10": 12.0, "r²SCAN": 12.3, "PBEsol": 9.1, "LDA": 9.0, "HSE06": 12.0, "methods_agree_on_the_sign": "yes"}, "the barrier on the lowest free path found, in meV per formula unit": {"r²SCAN+rVV10": -1.3, "r²SCAN": -2.0, "PBEsol": -0.6, "LDA": 0.7, "HSE06": -2.4, "methods_agree_on_the_sign": "too close to tell"}, "the polarisation that reverses by the layered hexagonal structure, in μC/cm²": {"r²SCAN+rVV10": -0.8, "r²SCAN": -0.8, "PBEsol": -0.7, "LDA": -0.7, "methods_agree_on_the_sign": "yes"}}, "r²SCAN+rVV10_structure_at_the_top_by_the_layered_hexagonal_structure": {"cell_A": [[10.218, 0.0, 0.0], [0.0, 11.798, 0.0], [0.0, 0.0, 8.732]], "fractional_positions": {"Al": "0.9980 0.0113 0.9640; 0.1598 0.2501 0.9654; 0.9973 0.1636 0.2190; 0.9966 0.0069 0.4697; 0.1573 0.2483 0.4679; 0.9936 0.1691 0.7147; 0.1557 0.4139 0.7108; 0.1584 0.9233 0.2169; 0.9905 0.5033 0.4713; 0.9938 0.6684 0.7193; 0.1588 0.9221 0.7171; 0.3278 0.1673 0.2176; 0.5016 0.4114 0.2183; 0.5046 0.2469 0.4623; 0.3341 0.4949 0.9632; 0.5063 0.7440 0.9608; 0.5051 0.9166 0.2202; 0.5092 0.7520 0.4734; 0.5090 0.9149 0.7144; 0.8333 0.2487 0.9628; 0.6728 0.1618 0.2278; 0.6715 0.9973 0.4641; 0.8335 0.2468 0.4714; 0.6722 0.1621 0.7081; 0.8326 0.4143 0.7109; 0.6658 0.5002 0.9620; 0.8431 0.9208 0.2266; 0.6694 0.4981 0.4736; 0.8355 0.7519 0.4705; 0.6746 0.6688 0.7105; 0.8368 0.9208 0.7074", "Sc": "0.1620 0.4145 0.2227; 0.9951 0.4965 0.9615; 0.1633 0.7563 0.9699; 0.1565 0.7534 0.4704; 0.3340 0.9967 0.9704; 0.5058 0.2485 0.9793; 0.3359 0.9995 0.4681; 0.3293 0.1702 0.7189; 0.5079 0.4128 0.7212; 0.3406 0.6656 0.2189; 0.3346 0.4925 0.4736; 0.3362 0.6689 0.7202; 0.6730 0.9993 0.9722; 0.8273 0.4118 0.2245; 0.8292 0.7572 0.9646; 0.6697 0.6648 0.2262", "Si": "0.9988 0.6741 0.2119", "N": "0.0001 0.0057 0.2348; 0.1603 0.2382 0.2338; 0.9957 0.1675 0.4836; 0.1470 0.4118 0.4801; 0.9950 0.0063 0.7272; 0.1492 0.2544 0.7281; 0.9964 0.1725 0.9780; 0.1720 0.4111 0.9768; 0.9911 0.5249 0.2353; 0.9846 0.6613 0.4905; 0.1534 0.9287 0.4860; 0.9949 0.5001 0.7225; 0.1540 0.7571 0.7283; 0.9937 0.6662 0.9742; 0.1524 0.9306 0.9765; 0.3353 0.9998 0.2280; 0.5019 0.2449 0.2341; 0.3313 0.1801 0.4745; 0.5143 0.4075 0.4793; 0.3366 0.9893 0.7272; 0.5144 0.2391 0.7290; 0.3208 0.1731 0.9851; 0.5026 0.4245 0.9819; 0.3416 0.4877 0.2296; 0.5068 0.7608 0.2381; 0.3459 0.6701 0.4808; 0.5153 0.9127 0.4822; 0.3211 0.4890 0.7300; 0.5176 0.7539 0.7259; 0.3458 0.6593 0.9744; 0.5050 0.9014 0.9816; 0.6702 0.9973 0.2370; 0.8356 0.2378 0.2387; 0.6683 0.1625 0.4744; 0.8321 0.4132 0.4836; 0.6733 0.0000 0.7222; 0.8301 0.2492 0.7233; 0.6812 0.1692 0.9897; 0.8194 0.4084 0.9747; 0.6553 0.4926 0.2383; 0.8521 0.7542 0.2369; 0.6725 0.6656 0.4827; 0.8368 0.9179 0.4745; 0.6807 0.5074 0.7252; 0.8330 0.7576 0.7218; 0.6613 0.6588 0.9766; 0.8489 0.9263 0.9880", "C": "0.1509 0.7529 0.2261"}}, "run_times": ["one route's r²SCAN+rVV10 relaxations and elastic bands in our DFT code, with starts and steps from PET-MAD (96 atoms): 764 s on 8 vCPUs (AMD EPYC 9755).", "a search for paths with PET-MAD, and its r²SCAN+rVV10 saddles in our DFT code, 2 runs (96 atoms): 2,813 to 5,894 s each on 16 vCPUs (AMD EPYC 9755, Intel Xeon Platinum 8488C).", "r²SCAN+rVV10 single points in our DFT code, with a search for lower electronic states and Bader charges (96 atoms): 924 s on 8 vCPUs (AMD EPYC 9755).", "the phases, bands and saddle relaxed again in r²SCAN, in our DFT code, with steps from PET-MAD (96 atoms): 609 s on 8 vCPUs (AMD EPYC 9755).", "r²SCAN single points in our DFT code, with a search for lower electronic states (96 atoms): 289 s on 8 vCPUs (AMD EPYC 9755).", "the phases, bands and saddle relaxed again in PBEsol, in our DFT code, with steps from PET-MAD (96 atoms): 364 s on 8 vCPUs (AMD EPYC 9755).", "PBEsol single points in our DFT code, with a search for lower electronic states (96 atoms): 87 s on 8 vCPUs (AMD EPYC 9755).", "the phases, bands and saddle relaxed again in LDA, in our DFT code, with steps from PET-MAD (96 atoms): 426 s on 8 vCPUs (AMD EPYC 9755).", "LDA single points in our DFT code, with a search for lower electronic states (96 atoms): 95 s on 8 vCPUs (AMD EPYC 9755).", "HSE06 single points in our DFT code, with a search for lower electronic states (96 atoms): 36 s on one H100.", "r²SCAN+rVV10 single points in our DFT code, with a search for lower electronic states and Berry phases (96 atoms): 586 s on 8 vCPUs (AMD EPYC 9755).", "r²SCAN single points in our DFT code, with a search for lower electronic states and Berry phases (96 atoms): 472 s on 8 vCPUs (AMD EPYC 9755).", "PBEsol single points in our DFT code, with a search for lower electronic states and Berry phases (96 atoms): 100 s on 8 vCPUs (AMD EPYC 9755).", "LDA single points in our DFT code, with a search for lower electronic states and Berry phases (96 atoms): 99 s on 8 vCPUs (AMD EPYC 9755)."]}